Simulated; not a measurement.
{"formula": "CdSiO3", "space_group": "P2_1/c", "property": "relaxed structure and ground state", "method": {"name": "BEEF-vdW", "program": "VASP 6.6.1", "in_general": "The crystal is relaxed with density functional theory in VASP, a plane-wave PAW code, using BEEF-vdW, a nonlocal van der Waals functional that was trained on molecules, solids and surfaces, with spin. DFT starts from a learned potential's guess (PET-MAD or PET-OMat) where that lies near the starting structure, and from the starting structure too where the guess goes far. A few collinear magnetic orders are tried wherever a moment survives, and the relaxation keeps the starting symmetry unless such an order lowers it. All this is at 0 K, for perfectly ordered crystals, without zero-point energy, spin–orbit coupling or a Hubbard U. VASP gives the energies, forces and stresses, and our own optimiser moves the atoms and the cell, with the stress corrected for the finite cutoff."}, "values": {"volume_Å3_per_atom": 13.34, "density_g_per_cm3": 4.69, "formation_energy_eV_per_atom": -2.149, "band_gap_eV": 2.71, "least_direct_gap_eV": 2.73, "magnetic_order": "none"}, "structure": {"cell": {"a": 7.09, "b": 7.368, "c": 15.376, "beta": 95.07}, "sites": [["Cd", "4e", 0.0122, 0.1224, 0.2475], ["Cd", "4e", 0.2481, 0.6258, 0.5969], ["Cd", "4e", 0.2544, 0.1191, 0.6025], ["Si", "4e", 0.2377, 0.165, 0.9097], ["Si", "4e", 0.2392, 0.59, 0.9103], ["Si", "4e", 0.4511, 0.6211, 0.3035], ["O", "4e", 0.0425, 0.1277, 0.8464], ["O", "4e", 0.0425, 0.6296, 0.8494], ["O", "4e", 0.2228, 0.1239, 0.0114], ["O", "4e", 0.2324, 0.6286, 0.0136], ["O", "4e", 0.2983, 0.1222, 0.3993], ["O", "4e", 0.3049, 0.621, 0.2162], ["O", "4e", 0.3211, 0.1226, 0.2015], ["O", "4e", 0.4124, 0.7003, 0.8674], ["O", "4e", 0.4133, 0.0565, 0.8674]], "relaxed_in": "BEEF-vdW", "starting_structure": "a measured one from the Crystallography Open Database", "before_relaxation": {"space_group": "P2_1/c", "cell": {"a": 6.946, "b": 7.256, "c": 15.07, "beta": 94.79}, "sites": [["Cd", "4e", 0.0123, 0.1239, 0.2485], ["Cd", "4e", 0.2496, 0.6279, 0.5987], ["Cd", "4e", 0.2537, 0.1199, 0.6015], ["Si", "4e", 0.2385, 0.1612, 0.9101], ["Si", "4e", 0.2394, 0.5902, 0.9106], ["Si", "4e", 0.4539, 0.6233, 0.3014], ["O", "4e", 0.0431, 0.1232, 0.8463], ["O", "4e", 0.0428, 0.6305, 0.8491], ["O", "4e", 0.2259, 0.1201, 0.0132], ["O", "4e", 0.2314, 0.6289, 0.0148], ["O", "4e", 0.2977, 0.1239, 0.4004], ["O", "4e", 0.3046, 0.6241, 0.2141], ["O", "4e", 0.3173, 0.1255, 0.2045], ["O", "4e", 0.4158, 0.6982, 0.8667], ["O", "4e", 0.4167, 0.0551, 0.8659]]}}, "measured": ["Measured at an unlisted temperature: a = 6.946 Å, b = 7.256 Å, c = 15.070 Å and β = 94.79° (Weil, Acta Crystallographica E, 2005; COD 2206022). The relaxed volume is 5.7% larger. In the measured cell, the relaxed fractional coordinates put every atom within 0.06 Å of its measured place."], "notes_on_the_results": {"notes": ["Relaxed CdSiO₃: space group P2_1/c, 60 atoms in the primitive cell, 13.34 Å³ per atom, 4.69 g/cm³", "Neighbours: Cd1 has 7 O (6 at 2.35 to 2.43 and 1 at 2.95 Å). Cd2 and Cd3 have 6 O at 2.21 to 2.62 Å [CdO₆ octahedron, uneven bonds, angles 64 to 109°]. Si1, Si2 and Si3 have 4 O at 1.61 to 1.68 Å [SiO₄ tetrahedron, angles 102 to 122°]. O1, O2, O6 and O7 have 1 Si at 1.62 to 1.64 Å and 3 Cd at 2.29 to 2.62 Å. O3 and O4 have 1 Si at 1.61 to 1.62 Å and 2 Cd at 2.21 to 2.35 Å. O5 has 2 Si at 1.63 and 1.64 Å (147° apart) and 1 Cd at 2.95 Å. O8 and O9 have 2 Si at 1.66 to 1.68 Å (141° apart) and 1 Cd at 2.44 to 2.47 Å. The shortest Cd–Si distance is 3.10 Å, Si–Si 3.13 Å and Cd–Cd 3.49 Å.", "Formation energy: −2.149 eV per atom, from hcp Cd (space group P6_3/mmc), Si (space group Fd-3m) and O₂ molecules.", "Magnetism: no moments survive from a start with parallel spins.", "Band gap (BEEF-vdW): 2.71 eV, indirect, from a point near k = (0.42, 0, 0.42) to Γ. The least direct gap is 2.73 eV, at Γ. Here k is in the reciprocal axes of the conventional cell."]}, "run_times": {"this_calculation": ["The learned potential PET-MAD, first guess at the structure, which DFT may not use (60 atoms): 13 s on 4 vCPUs (Intel Xeon).", "VASP, BEEF-vdW single point, 2 runs (60 atoms): 7.8 min (24 k-points) and 12 min (8 k-points, spin-polarised, light settings) on 32 vCPUs.", "The learned potential PET-OMat, finite-difference Hessian to precondition DFT's relaxation (60 atoms): 15 s on 4 vCPUs (Intel Xeon).", "VASP, BEEF-vdW relaxation (60 atoms, 8 k-points, 3 steps): 13 min on 32 vCPUs (Intel Xeon).", "VASP, BEEF-vdW single point with band energies (60 atoms, 18 k-points, bands at 80 k-points): 53 min on 32 vCPUs (AMD EPYC).", "Together these used 45 vCPU-hours."]}}